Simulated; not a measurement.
{"formula": "ScCu2", "space_group": "I4/mmm", "property": "electric field gradients and quadrupole couplings", "method": {"name": "r²SCAN", "program": "dft", "known_error": "In our tests on 74 crystals, 83 quadrupole couplings of various elements lay typically 10% from the measured ones, and within 25% four times in five, though small ones can be far off."}, "notes": ["The gradients are for atoms at rest. Vzz is the tensor's principal value of largest size. A coupling is the size of eQVzz/h, for the isotope's tabulated quadrupole moment Q (Stone, IAEA, INDC(NDS)-0833, 2021)."], "caution": "Some of these results are doubtful; see the notes after them.", "values": {"sites": {"Sc": {"Vzz_1e21_V_per_m2": 0.5, "asymmetry": 0.0, "isotope": "45Sc", "quadrupole_coupling_size_MHz": 2.64, "highest_NQR_line_MHz": 0.567}, "Cu": {"Vzz_1e21_V_per_m2": -1.06, "asymmetry": 0.0, "Vzz_axis": "along c (along its bonds to Cu and Sc)", "isotope": "63Cu", "quadrupole_coupling_size_MHz": 5.67, "highest_NQR_line_MHz": 2.83}}}, "structure": {"cell": {"a": 3.269, "c": 8.327}, "sites": [["Sc", "2a", 0, 0, 0], ["Cu", "4e", 0, 0, 0.3253]], "relaxed_in": "r²SCAN", "starting_structure": "a guess, made by putting other elements into another crystal's structure, and relaxing or resizing it with learned potentials"}, "ground_state": {"method": "r²SCAN", "program": "dft", "energy_above_hull_meV_per_atom": 0, "magnetic_order": "none"}, "notes_on_the_results": {"notes": ["By Löwdin's projections, Cu's d orbitals hold 9.72 electrons, and dxy + dx²−y² − (dxz + dyz)/2 − dz² is +0.01, with z along the axis of Vzz. These counts move charge from anions to cations, so they compare only between sites with like neighbours, and to about 0.03 electron. A positive imbalance makes Vzz more positive, but uneven p orbitals, which aren't counted, often outweigh it.", "At Sc, a coarser mesh of k-points may change the gradient by up to a quarter, or by 0.04 × 10²¹ V/m² where it is small.", "The remaining notes are on the crystal's structure and ground state.", "The crystal's relaxation began in space group Cmcm with 6 atoms in the primitive cell, and ended within 0.03 Å of the higher symmetry of space group I4/mmm.", "Learned potentials relaxed some other structures of this formula and put them higher, and DFT didn't calculate them, so one may still be lower."]}, "run_times": {"this_property": ["r²SCAN single point with electric field gradients (3 atoms, 23,328 k-points): 17 s on 16 vCPUs (AMD EPYC).", "r²SCAN single point with electric field gradients (3 atoms, 9,000 k-points): 19 s on 4 vCPUs (AMD EPYC).", "r²SCAN single point (3 atoms, 4,800 k-points): 15 s on 4 vCPUs (AMD EPYC).", "Together these used 6.8 vCPU-minutes."]}}